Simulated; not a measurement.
{"material": "amorphous Hf₆₀Sc₃₀Al₁₀ oxynitride with 31% N", "nominal_atomic_percent": {"Al": 3.91, "Hf": 23.45, "N": 18.88, "O": 42.03, "Sc": 11.73}, "how_its_cells_were_made": "The learned potential PET-MAD-S 1.6 cooled 6 melts of about 100 atoms (starting temperature 4400 to 4500 K) at 98 to 300 K/ps, with its pressure corrected to DFT's, to 45% of their starting temperature, and then to 300 K in a few ps. VASP, in r²SCAN+rVV10 without spin, then relaxed each glass's atoms and volume at 0 K. Springs kept the hot anions from pairing. So fast a quench leaves more disorder than a real glass has, and the composition may really crystallise or unmix.", "cell": "Number 5 of 6. One cell's values scatter about the glass's.", "atoms_in_the_cell": {"Al": 4, "Hf": 24, "N": 19, "O": 42, "Sc": 11}, "structure": {"method": "A learned potential's quench, last relaxed in r²SCAN+rVV10 by our DFT code.", "cubic_cell_side_angstrom": 10.846, "positions_angstrom": {"Al": [[0.07, 2.16, 8.62], [4.18, 9.17, 9.98], [7.27, 3.57, 4.22], [4.36, 5.29, 2.3]], "Hf": [[7.31, 3.44, 1.22], [1.82, 6.8, 10.77], [5.39, 6.7, 5.14], [3.5, 7.6, 7.51], [2.48, 5.15, 5.24], [10.52, 4.72, 10.61], [10.0, 8.69, 8.66], [8.35, 6.05, 9.22], [5.29, 6.57, 10.74], [10.83, 2.64, 5.25], [6.05, 9.58, 3.7], [1.45, 2.8, 2.17], [5.57, 1.18, 9.45], [1.14, 10.52, 2.69], [7.67, 6.21, 2.75], [4.32, 2.12, 3.4], [7.25, 8.97, 0.42], [5.38, 4.53, 7.85], [1.66, 0.31, 10.3], [9.02, 0.03, 6.14], [8.51, 6.05, 5.99], [5.53, 1.37, 6.11], [6.46, 9.1, 7.16], [8.37, 3.08, 7.47]], "N": [[3.91, 5.95, 3.9], [8.31, 1.73, 1.01], [5.05, 0.49, 4.3], [1.32, 6.51, 4.37], [9.75, 6.93, 7.41], [10.2, 3.84, 8.82], [6.03, 5.5, 1.52], [8.41, 4.22, 2.85], [10.51, 6.78, 10.04], [4.71, 5.02, 9.61], [1.41, 9.71, 0.89], [3.04, 7.78, 9.56], [1.18, 3.81, 3.99], [4.84, 8.57, 5.87], [7.07, 7.33, 9.9], [7.44, 4.94, 7.76], [7.18, 2.58, 5.83], [9.89, 1.56, 7.2], [4.3, 5.78, 6.69]], "O": [[2.64, 1.15, 2.85], [4.69, 2.57, 7.87], [5.06, 8.71, 8.5], [0.78, 9.81, 8.84], [7.08, 7.34, 6.44], [4.04, 2.91, 5.2], [1.44, 3.79, 6.64], [3.44, 6.44, 1.23], [2.15, 2.16, 0.24], [10.55, 9.63, 6.29], [8.43, 9.7, 7.85], [1.66, 9.18, 4.1], [7.26, 10.11, 5.38], [9.3, 6.58, 4.21], [7.25, 10.09, 2.22], [0.83, 7.03, 1.81], [5.32, 2.52, 0.07], [0.2, 4.23, 1.57], [4.14, 8.97, 3.26], [7.44, 2.12, 9.0], [5.21, 8.64, 0.47], [10.08, 9.8, 2.63], [6.87, 5.24, 4.76], [3.51, 0.44, 6.58], [9.42, 1.25, 4.53], [8.48, 7.57, 1.52], [1.34, 1.26, 5.56], [1.71, 1.51, 8.36], [9.69, 4.28, 6.09], [6.13, 2.91, 2.97], [3.51, 3.73, 1.98], [1.78, 4.9, 10.23], [2.26, 8.94, 6.6], [6.06, 0.25, 7.62], [1.76, 6.47, 6.94], [3.77, 0.04, 9.86], [10.63, 1.19, 10.06], [0.08, 1.42, 2.4], [6.76, 10.64, 10.23], [6.55, 7.62, 3.65], [9.2, 9.46, 10.48], [8.45, 4.76, 10.81]], "Sc": [[1.36, 10.69, 7.06], [8.63, 0.82, 10.14], [2.81, 2.28, 6.81], [3.45, 9.89, 5.03], [0.28, 5.24, 7.58], [2.62, 7.53, 3.02], [0.72, 7.9, 5.68], [10.82, 5.48, 3.23], [10.3, 8.43, 1.18], [3.58, 3.6, 10.72], [8.95, 0.66, 2.6]]}}, "density": {"method": "The volume that VASP's r²SCAN+rVV10 gave after the learned potential's quench.", "known_error": "It was 4% from the measured density (root mean square) in 45 oxide glasses and dense films.", "g_per_cm3": 7.58}, "thermal_conductivity": {"method": "Calculated by the harmonic theory of Allen and Feldman, in r²SCAN+rVV10 without spin, by our plane-wave PAW DFT code. That relaxed the cell's atoms again at its volume, to 0.003 eV/Å, and found its force constants by perturbation theory, at 500 eV and Γ. They were interpolated to 4×4×4 wavevectors, with the long-ranged forces of the Born charges. A mode's diffusivity sums its couplings to the others by the heat flux, and we gave that sum's delta function a Gaussian's standard deviation of 1.1 meV, which is four spacings of the lower half of the modes. The modes have Bose–Einstein statistics, and the structure is frozen at every temperature. Anharmonicity, the long free paths of sound waves, any electrons' heat and a film's interfaces are left out.", "known_error": "It usually reads low, and it failed its check on films. For about 55 bulk oxide glasses at room temperature, it gave a median 0.8 of the measured value, and 0.65 to 1.1 for eight in ten. About a quarter of those were measured as diffusivities, which we multiplied by our own heat capacities. For 19 oxide and nitride films the median was 0.8 too, but that range was 0.5 to 1.6, and it predicted the changes between one laboratory's films no better than assuming none. In–Zn and In–Ga–Zn oxides read 0.45 to 0.75, and no oxide of Hf or Zr could be checked. Other temperatures are nearly unchecked, and the cold values can be much lower still, as Si₃N₄'s was at 100 K.", "at_300_k_w_per_m_k": 0.784, "along_x_y_and_z_at_300_k_w_per_m_k": [0.801, 0.822, 0.73], "by_temperature_w_per_m_k": {"100 K": 0.381, "150 K": 0.528, "200 K": 0.641, "250 K": 0.724, "300 K": 0.784, "400 K": 0.861, "500 K": 0.904, "600 K": 0.93}}, "dielectric_response": {"method": "Perturbation theory in r²SCAN+rVV10 by our DFT code, on a shifted 2×2×2 mesh, with the ions' part from the harmonic modes at Γ. One soft mode can dominate that part in a cell.", "known_error": "These weren't themselves checked against measurements. In 356 oxide cells both constants were a median 2% above those of a method in VASP, whose static constant erred by about 25% against measured oxides. That one was 1.6 to 1.8 times too high for five of nine films with much La or Zr, and only 0.4 to 0.6 of the four highest measured constants, those of Nb₂O₅, SrTa₂O₆, LaLuO₃ and a bismuth borate.", "electronic_dielectric_constant": 5.04, "static_dielectric_constant": 21.5, "mean_born_charges_e": {"Al": 2.8, "Hf": 4.8, "N": -3.09, "O": -2.61, "Sc": 3.82}}, "notes_on_the_results": {"remarks": ["3 of the 6 melts showed Bragg peaks at first, and ended amorphous only when cooled again, faster."]}, "run_times": ["r²SCAN+rVV10 relaxation, perturbation theory with a field and Allen–Feldman sums in our DFT code (100 atoms): 744 s on 16 vCPUs (AMD EPYC)."]}